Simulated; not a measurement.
{"title": "On CaF₂(111), one Ca atom takes 1 hfac in exchange for the surface's halide", "sort": "ligand exchange", "process": "A model of a step in thermal atomic layer etching. Materials and reagents are varied systematically, so this pair needn't be a known or workable etch.", "surface": "CaF₂(111). The reacting atom is one of the top Ca atoms, chosen for its low coordination. It starts with 7 F as neighbours, of which no F is terminal.", "notation": "Each energy is that of its equation's right side less the left, so it's negative where energy is released. What isn't in square brackets is a gas. hfac is hexafluoroacetylacetonate.", "series": [{"series": "On fluorides and fluorinated surfaces, a metal atom takes 1 hfac in exchange for the surface's halide", "what_changes": "the surface", "here": "CaF₂(111)"}, {"series": "On the (111) face of a fluorite difluoride, a metal atom takes 1 hfac in exchange for the surface's halide", "what_changes": "the compound", "here": "CaF₂"}, {"series": "On CaF₂(111), one Ca atom takes 1 of an anionic ligand in exchange for the surface's halide", "what_changes": "the ligand", "here": "hfac"}, {"series": "On CaF₂(111), one Ca atom takes one hfac after another", "what_changes": "their number", "here": 1}], "method": {"slab": "The slab was cut from the crystal, at r²SCAN+rVV10's lattice, as a stoichiometric and nonpolar one whose ending the learned potential PET-MAD chose. Both its sides were relaxed in r²SCAN+rVV10 before its lowest atoms were held. For this record DFT relaxed all but the 24 held atoms of the slab's 108 (Ca₃₆F₇₂), in a periodic cell of 13.27 by 13.27 Å at 60° (1.52 nm²) that is 27.5 Å high.", "dft": "Plane-wave PAW DFT in our DFT code, with a cutoff of 570 eV (around which the plane waves fade out), the Γ point alone, Gaussian smearing of 0.02 eV and a dipole correction. Each gas is one molecule in a box, at the same cutoff. Structures were converged on r²SCAN+rVV10's own forces, to 0.03 eV/Å unless a doubt says otherwise, by our optimiser, in which a learned potential only chooses the next point. Each energy is then a single point with a search for lower electronic states, magnetic ones included. The values in HSE06-D3(BJ), rev-vdW-DF2, RPBE and ωB97M-V are such single points on r²SCAN+rVV10's structures, and not those methods' own minima or saddles. RPBE has no dispersion term, so can put a state that dispersion binds, as it does a large adsorbed molecule, far too high.", "search": "Each changed surface was searched with the potential PET-MAD-S 1.6, learned from r²SCAN without spin, with D3(BJ) added, in 192 to 480 relaxations from random starts, short hot dynamics, ligands placed anew and hops of anions. Only forms in which every ligand is whole and bonded to the reacting atom, and no other metal atom has moved by over 1.6 Å, were counted. Those counts include a deeper search, from new starts and with more moves of anions, for the surface without its Ca atom and 2 F. The vacancy was also searched without the limit on moves, which gained 0.1 eV at most. Molecules' shapes and spins were searched with the learned potential OrbMol-v2. DFT relaxed the lowest one or few of each, and its own lowest is given. A lower form may exist.", "crystal": "The bulk crystal is CaF₂ in the space group Fm-3m, relaxed in r²SCAN+rVV10, with a 7×7×7 mesh of k-points."}, "known_errors": ["This sort missed our check against the temperatures at which chlorosilanes and TiCl₄ begin to etch fluoride powders, which tests only an order. Over 17 cases, the energy of an atom's whole removal from one flat face in r²SCAN+rVV10 put 28 of 38 like pairs (74%) in the measured order, where the mark was 75% and chance gives 50%. Those cases rest on seven slabs, and no other ligand or sort of surface was tested.", "A search with twice the effort and another seed led DFT to a form of one of the changed surfaces over 0.1 eV lower in 11 of 46 repeated cases (by up to 1.33 eV). Those repeats were made without any deeper search. On halides, slabs with 1.5 to 2.1 times the atoms changed 12 cases' energies by 0.076 eV on average (2.1% of their mean size), and by at most 0.22. VASP, on the same structures and where it found the same total moments, changed 26 cases' energies by 0.035 eV on average (1.3% of their mean size), and by at most 0.18. A finer k-mesh changed 24 cases' energies by 0.007 eV on average (0.2% of their mean size), and by at most 0.08.", "With two or more ligands on the atom, one search alone can miss a far lower form. ", "Molecules and crystals passed our check of the changes between like cases, against measured or tabulated enthalpies, which include the vibrations that these energies lack. r²SCAN+rVV10's mean errors, with their shares of the enthalpies' mean size, were 0.17 eV (5%) for 19 sublimations of halides, 0.10 eV (9%) for 13 gaseous dimers and adducts, 0.31 eV (33%) for 9 gas reactions that each exchange two to four F for Cl (half of it from InF₃ alone) and 0.33 eV (35%) for 4 reactions that form gaseous acetylacetonates. In the first two groups its values mostly lie above the enthalpies. On r²SCAN+rVV10's structures the four shares were 4, 8, 50 and 52% in HSE06-D3(BJ); 11, 10, 39 and 46% in rev-vdW-DF2; 43, 42, 41 and 53% in RPBE; 4, 5, 35 and 24% in ωB97M-V.", "Energies are electronic ones, extrapolated to no smearing, with no zero-point, thermal or entropy terms and no spin–orbit coupling. They hold for this slab and coverage, and the slab's size wasn't varied for this case.", "These are differences between minima. No barrier was calculated, nor any decomposition of the ligands, and each gas is the one written molecule, though some would condense or form larger ones."], "values": [{"quantity": "energy to take up the last ligand from its acid", "definition": "[the starting surface] + Hhfac → [the surface with 1 hfac on its Ca atom and 1 F fewer] + HF", "eV": {"r²SCAN+rVV10": 0.07, "HSE06-D3(BJ)": 0.09, "rev-vdW-DF2": 0.29, "RPBE": 1.08, "ωB97M-V": 0.09}, "agreement": "The 4 methods with dispersion agree on the sign, and span 0.22 eV. RPBE, without dispersion, has the same sign as r²SCAN+rVV10."}, {"quantity": "energy for the atom to leave with its ligands", "definition": "[the surface with 1 hfac on its Ca atom and 1 F fewer] → [the surface without its Ca atom and 2 F] + CaF(hfac)", "eV": {"r²SCAN+rVV10": 5.63, "HSE06-D3(BJ)": 5.48, "rev-vdW-DF2": 4.88, "RPBE": 2.98, "ωB97M-V": 5.67}, "agreement": "The 4 methods with dispersion agree on the sign, and span 0.79 eV, or 14% of r²SCAN+rVV10's value. RPBE, without dispersion, has the same sign as r²SCAN+rVV10."}, {"quantity": "energy for the atom to leave as its plain halide", "definition": "[the starting surface] → [the surface without its Ca atom and 2 F] + CaF₂", "eV": {"r²SCAN+rVV10": 6.55, "HSE06-D3(BJ)": 6.46, "rev-vdW-DF2": 5.92, "RPBE": 4.75, "ωB97M-V": 6.66}, "agreement": "The 4 methods with dispersion agree on the sign, and span 0.74 eV, or 11% of r²SCAN+rVV10's value. RPBE, without dispersion, has the same sign as r²SCAN+rVV10."}, {"quantity": "energy of the whole removal from this site", "definition": "[the starting surface] + Hhfac → [the surface without its Ca atom and 2 F] + CaF(hfac) + HF", "eV": {"r²SCAN+rVV10": 5.7, "HSE06-D3(BJ)": 5.57, "rev-vdW-DF2": 5.18, "RPBE": 4.06, "ωB97M-V": 5.76}, "agreement": "The 4 methods with dispersion agree on the sign, and span 0.58 eV, or 10% of r²SCAN+rVV10's value. RPBE, without dispersion, has the same sign as r²SCAN+rVV10."}, {"quantity": "energy of the whole removal from the bulk crystal", "definition": "[one Ca atom's share of the bulk crystal] + Hhfac → CaF(hfac) + HF", "eV": {"r²SCAN+rVV10": 3.77, "HSE06-D3(BJ)": 3.68, "rev-vdW-DF2": 3.38, "RPBE": 2.51, "ωB97M-V": 3.7}, "agreement": "The 4 methods with dispersion agree on the sign, and span 0.39 eV, or 10% of r²SCAN+rVV10's value. RPBE, without dispersion, has the same sign as r²SCAN+rVV10."}], "notes": ["With 1 hfac, a ligand is mainly bonded to a neighbouring Ca atom."], "states": {"about": "All of these are r²SCAN+rVV10's, unless a key names another method. An atom's number is its place in the cell, and a bonded neighbour is any atom within about 1.3 times the sum of the covalent radii. A slab's gap and edges are those of the whole thin slab at its k-points, surface states and underside included, so they aren't the material's own. Where a molecule has no bound empty level, its LUMO is a state of its box. The dipole is the whole cell's, and is positive where its positive end is on top. Numbers differ from state to state. Positions are those of the reacting atom, its ligands and their bonded neighbours, or of the atoms around a vacancy, with the vacuum along +z.", "each": [{"state": "the starting surface", "formula": "Ca₃₆F₇₂", "bonded_neighbours_Å": {"Ca16": "F64 2.33, F96 2.35, F65 2.35, F86 2.35, F84 2.35, F67 2.35, F87 2.35"}, "bonds_that_tie_it_to_the_surface_Å": {"Ca16": [2.33, 2.35, 2.35, 2.35, 2.35, 2.35, 2.35]}, "bader_charges_e": {"Ca16": 1.7}, "gap_eV": {"r²SCAN+rVV10": 7.54, "HSE06-D3(BJ)": 8.63}, "band_edges_from_the_vacuum_eV": {"r²SCAN+rVV10": {"highest_filled": -8.5, "lowest_empty": -0.96}, "HSE06-D3(BJ)": {"highest_filled": -9.56, "lowest_empty": -0.93}}, "dipole_e_Å": 0.03, "positions_Å": "Ca16 9.95 9.58 13.05; F64 9.95 9.58 10.71; F65 7.74 9.58 12.25; F67 11.06 7.66 12.26; F84 11.06 11.49 12.26; F86 8.85 7.66 13.84; F87 12.16 9.58 13.84; F96 8.85 11.49 13.85"}, {"state": "the surface with 1 hfac on its Ca atom and 1 F fewer", "formula": "Ca₃₆C₅HO₂F₇₇", "other_starts_relaxed_by_dft_lie_higher_by_eV": [0.0, 0.0, 0.11], "bonded_neighbours_Å": {"Ca16": "F95 2.29, F86 2.29, F83 2.31, F63 2.32, F66 2.34, F64 2.34, O120 2.88"}, "bonds_that_tie_it_to_the_surface_Å": {"Ca16": [2.29, 2.29, 2.31, 2.32, 2.34, 2.34]}, "ligands'_bonds_to_metal_atoms_Å": ["hfac: O108–Ca16 2.98, O108–Ca22 2.36, F111–Ca24 2.71, F118–Ca36 2.71, O120–Ca16 2.88, O120–Ca31 2.37"], "rise_from_its_starting_place_Å": -0.01, "bader_charges_e": {"Ca16": 1.69, "O108": -1.25, "O120": -1.25, "sum over the ligands": -0.89}, "gap_eV": {"r²SCAN+rVV10": 3.44, "HSE06-D3(BJ)": 4.36}, "band_edges_from_the_vacuum_eV": {"r²SCAN+rVV10": {"highest_filled": -6.88, "lowest_empty": -3.44}, "HSE06-D3(BJ)": {"highest_filled": -7.41, "lowest_empty": -3.05}}, "dipole_e_Å": -0.13, "positions_Å": "Ca16 9.98 9.64 13.04; Ca22 10.08 5.63 13.07; Ca24 13.24 7.64 13.09; Ca31 6.47 7.72 13.07; Ca36 6.63 11.45 13.09; F63 9.97 9.60 10.71; F64 7.78 9.50 12.25; F66 10.95 7.66 12.27; F83 11.07 11.52 12.24; F86 12.14 9.62 13.82; F95 8.89 11.50 13.82; O108 10.17 7.23 14.79; C109 10.39 7.88 15.84; C110 11.69 7.49 16.58; F111 12.77 7.64 15.76; F112 11.65 6.21 16.94; F113 11.92 8.23 17.67; C114 9.56 8.86 16.39; C115 8.31 9.11 15.81; C116 7.32 10.02 16.55; F117 7.83 10.58 17.65; F118 6.89 11.03 15.75; F119 6.23 9.32 16.90; O120 7.89 8.63 14.74; H121 9.84 9.36 17.31"}, {"state": "Hhfac", "formula": "C₅H₂O₂F₆", "bonded_neighbours_Å": {"H1": "O14 1.01"}, "bader_charges_e": {"H1": 0.65, "O14": -1.16}}, {"state": "HF", "formula": "HF", "bonded_neighbours_Å": {"H1": "F2 0.92"}, "bader_charges_e": {"H1": 0.72, "F2": -0.72}}, {"state": "the surface without its Ca atom and 2 F", "formula": "Ca₃₅F₇₀", "other_starts_relaxed_by_dft_lie_higher_by_eV": [0.26, 0.45], "bonded_neighbours_Å": {"F64": "Ca30 2.25, Ca35 2.25, Ca14 2.38", "F63": "Ca14 2.24, Ca31 2.25, Ca15 2.25", "F66": "Ca21 2.21, Ca23 2.29, Ca15 2.33", "F83": "Ca32 2.21, Ca33 2.29, Ca31 2.33", "F93": "Ca33 2.21, Ca23 2.21", "Ca23": "F93 2.21, F66 2.29, F84 2.37, F37 2.38, F44 2.39, F48 2.43, F86 2.49", "Ca33": "F93 2.21, F83 2.29, F85 2.37, F72 2.38, F44 2.39, F70 2.43, F92 2.49", "Ca35": "F71 2.22, F64 2.25, F74 2.26, F87 2.30, F78 2.31, F90 2.33"}, "gap_eV": {"r²SCAN+rVV10": 6.36, "HSE06-D3(BJ)": 7.39}, "dipole_e_Å": 0.2, "positions_Å": "Ca23 -0.04 7.70 13.10; Ca33 -0.04 11.45 13.10; Ca35 6.43 11.42 12.96; F63 9.95 9.58 10.56; F64 7.56 9.57 12.35; F66 -2.18 7.48 12.32; F83 -2.18 11.68 12.31; F93 -0.58 9.58 14.14"}, {"state": "CaF(hfac)", "formula": "CaC₅HO₂F₇", "other_starts_relaxed_by_dft_lie_higher_by_eV": [0.01], "bonded_neighbours_Å": {"Ca1": "F2 1.97, O15 2.25, O3 2.25"}, "bader_charges_e": {"Ca1": 1.67, "F2": -0.81, "O3": -1.25, "O15": -1.25}, "homo_lumo_gap_eV": {"r²SCAN+rVV10": 3.48, "HSE06-D3(BJ)": 4.3}, "positions_Å": "Ca1 10.38 5.65 10.52; F2 11.45 4.84 11.96; O3 10.81 7.18 8.92; C4 10.12 8.12 8.46; C5 10.83 8.92 7.35; F6 11.16 8.11 6.34; F7 11.96 9.46 7.83; F8 10.09 9.92 6.86; C9 8.82 8.50 8.82; C10 8.09 7.81 9.80; C11 6.67 8.29 10.11; F12 5.80 7.29 9.90; F13 6.28 9.33 9.36; F14 6.58 8.65 11.40; O15 8.46 6.82 10.47; H16 8.37 9.34 8.32"}, {"state": "CaF₂", "formula": "CaF₂", "bonded_neighbours_Å": {"Ca1": "F3 1.98, F2 1.98"}, "bader_charges_e": {"Ca1": 1.65, "F3": -0.82}}]}, "run_times": ["r²SCAN+rVV10 relaxation in our DFT code, with the learned potential PET-MAD choosing the steps, 11 runs (105 to 121 atoms): 29 to 239 s each on 16 vCPUs (AMD EPYC, Intel Xeon).", "r²SCAN+rVV10 single point in our DFT code, with a search for lower electronic states, 11 runs (105 to 121 atoms): 48 to 183 s each on 16 vCPUs (AMD EPYC, Intel Xeon).", "search for low forms with the learned potential PET-MAD and D3(BJ), 5 runs (105 to 121 atoms): 1,836 to 4,138 s each on 16 vCPUs (AMD EPYC).", "search for low forms with the learned potential PET-MAD and D3(BJ) (108 atoms): 2,636 s on 32 vCPUs (AMD EPYC).", "rev-vdW-DF2 single point in our DFT code, with a search for lower electronic states, 4 runs (105 to 121 atoms): 33 to 58 s each on 16 vCPUs (AMD EPYC).", "RPBE single point in our DFT code, with a search for lower electronic states, 4 runs (105 to 121 atoms): 28 to 83 s each on 16 vCPUs (AMD EPYC, AMD EPYC 9755).", "HSE06-D3(BJ) single point in our DFT code, with a search for lower electronic states (108 atoms): 13 s on one H100.", "ωB97M-V single point in our DFT code, with a search for lower electronic states, 3 runs (105 to 108 atoms): 31 to 35 s each on one H200.", "HSE06-D3(BJ) single point in our DFT code, with a search for lower electronic states (121 atoms): 628 s on 16 vCPUs (Intel Xeon).", "ωB97M-V single point in our DFT code, with a search for lower electronic states (121 atoms): 2,178 s on 16 vCPUs (Intel Xeon).", "search for a molecule's low forms with the learned potential OrbMol-v2, 4 runs (2 to 16 atoms): 8 to 82 s each on 8 vCPUs (AMD EPYC, Intel Xeon).", "r²SCAN+rVV10 relaxation of a molecule in our DFT code, with the learned potential OrbMol-v2 choosing the steps, 5 runs (2 to 16 atoms): 12 to 95 s each on 16 vCPUs (AMD EPYC).", "r²SCAN+rVV10 single point of a molecule in our DFT code, with a search for lower electronic states, 3 runs (15 to 16 atoms): 29 to 119 s each on 16 vCPUs (AMD EPYC, Intel Xeon).", "rev-vdW-DF2 single point of a molecule in our DFT code, with a search for lower electronic states, 2 runs (15 to 16 atoms): 20 to 63 s each on 16 vCPUs (AMD EPYC, Intel Xeon).", "RPBE single point of a molecule in our DFT code, with a search for lower electronic states, 2 runs (15 to 16 atoms): 13 to 15 s each on 16 vCPUs (AMD EPYC).", "HSE06-D3(BJ) single point of a molecule in our DFT code, with a search for lower electronic states (15 atoms): 19 s on one H200.", "ωB97M-V single point of a molecule in our DFT code, with a search for lower electronic states (15 atoms): 22 s on one H200.", "r²SCAN+rVV10 single point of a molecule in our DFT code, with a search for lower electronic states, 2 runs (2 to 3 atoms): 32 s each on 8 vCPUs (AMD EPYC).", "rev-vdW-DF2 single point of a molecule in our DFT code, with a search for lower electronic states, 2 runs (2 to 3 atoms): 18 to 20 s each on 8 vCPUs (AMD EPYC).", "RPBE single point of a molecule in our DFT code, with a search for lower electronic states, 2 runs (2 to 3 atoms): 9 to 10 s each on 8 vCPUs (AMD EPYC).", "HSE06-D3(BJ) single point of a molecule in our DFT code, with a search for lower electronic states, 2 runs (2 to 3 atoms): 19 to 27 s each on 8 vCPUs (AMD EPYC).", "ωB97M-V single point of a molecule in our DFT code, with a search for lower electronic states, 2 runs (2 to 3 atoms): 57 to 66 s each on 8 vCPUs (AMD EPYC).", "HSE06-D3(BJ) single point in our DFT code, with a search for lower electronic states, 2 runs (105 atoms): 15 to 19 s each on one H200.", "HSE06-D3(BJ) single point of a molecule in our DFT code, with a search for lower electronic states (16 atoms): 127 s on 16 vCPUs (Intel Xeon).", "ωB97M-V single point of a molecule in our DFT code, with a search for lower electronic states (16 atoms): 324 s on 16 vCPUs (Intel Xeon).", "r²SCAN+rVV10 single point of the bulk crystal in our DFT code, with a search for lower electronic states (3 atoms): 4 s on 16 vCPUs (AMD EPYC).", "rev-vdW-DF2 single point of the bulk crystal in our DFT code, with a search for lower electronic states (3 atoms): 3 s on 16 vCPUs (AMD EPYC).", "RPBE single point of the bulk crystal in our DFT code, with a search for lower electronic states (3 atoms): 4 s on 16 vCPUs (AMD EPYC).", "HSE06-D3(BJ) single point of the bulk crystal in our DFT code, with a search for lower electronic states (3 atoms): 34 s on 16 vCPUs (AMD EPYC).", "ωB97M-V single point of the bulk crystal in our DFT code, with a search for lower electronic states (3 atoms): 17 s on one H200."]}